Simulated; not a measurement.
{"formula": "TaIrSi", "space_group": "F-43m", "property": "lattice thermal conductivity", "of": {"temperature_K": 600}, "method": {"name": "the phonons' Boltzmann equation with three-phonon, four-phonon and isotope scattering, and wave-like tunnelling between branches, on forces from r²SCAN", "program": "The DFT code, phono3py 4.13 and FourPhonon 1.3, with our own scripts for the force constants", "known_error": "In our test of r²SCAN near 300 K on 44 crystals that are bonded in three dimensions, it lay typically 13% above single crystals' measured values and 50% above polycrystals', and one in ten was off by a factor of 2."}, "notes": ["The conductivity is a mean over directions, for the perfect lattice as it is at 0 K, whether or not that survives to this temperature.", "The force constants were fitted to the forces in 78 randomly displaced supercells, with Born charges found by perturbation theory with r²SCAN.", "The strongest bonds set the cubic forces' share, which says little of a loosely held atom.", "The carriers' medians are weighted by the heat that each mode carries, and that of the free path needn't be the product of the other two. These medians follow whichever modes still carry the heat, so more scattering can raise them.", "Branches are counted from the lowest at each wavevector.", "The phonons' mesh has 4,913 wavevectors, and a listed mode's share of the heat is that of all its equivalent wavevectors together. The modes nearest Γ also stand for the longer waves that the mesh misses, so their shares, and those of the lowest frequencies, depend on the mesh.", "Tunnelling between branches is in the conductivity, and is left out of the shares of the heat and of the medians.", "The grains' walls are taken to scatter every phonon.", "The crystal is taken as perfectly ordered, and any mixing of its elements on one kind of site, as in a solid solution, would usually lower the conductivity, and greatly if their masses differ widely.", "Wavevectors q are in the reciprocal axes of the conventional cell.", "The values leave out spin–orbit coupling.", "The remaining notes are on the crystal's structure and ground state.", "In an intermetallic compound, boride, carbide or silicide of a transition metal, the gap in r²SCAN can be too wide as well as too narrow."], "structure": {"cell": {"a": 5.917}, "sites": [["Ta", "4a", 0, 0, 0], ["Ir", "4c", 0.25, 0.25, 0.25], ["Si", "4b", 0.5, 0.5, 0.5]], "relaxed_in": "r²SCAN", "starting_structure": "a calculated one from the Alexandria database"}, "values": {"conductivity_W_per_m_K": 23, "isotopically_pure_conductivity_W_per_m_K": 23, "conductivity_in_100_nm_grains_W_per_m_K": 12, "frequency_below_which_heat_is_carried_in_100_nm_grains_cm-1": {"50%": 92, "90%": 160}, "percent_of_heat_by_the_lowest_three_branches_in_100_nm_grains": 94, "lattice_thermal_diffusivity_mm2_per_s": 9.9, "isochoric_heat_capacity_MJ_per_m3_K": 2.34, "heat_carriers": {"median_free_path_nm": 88, "median_speed_km_per_s": 2.6, "median_lifetime_ps": 27, "percent_of_heat_capacity_that_carries_half_the_heat": 2.4}, "frequency_below_which_heat_is_carried_cm-1": {"50%": 72, "90%": 141}, "percent_of_heat_by_frequency_cm-1": {"0 to 20": 7, "20 to 40": 9, "40 to 60": 24, "60 to 80": 16, "80 to 100": 16, "100 to 120": 11, "120 to 140": 6, "140 to 160": 5, "160 to 180": 2, "over 180": 3}, "percent_of_heat_by_branch": {"1": 33, "2": 28, "3": 35, "4": 1, "5": 1, "6": 1, "7 to 9": 1}, "modes_that_carry_the_most_heat": [{"branch": 3, "at": "q = (3/17, 1/17, 1/17)", "equivalent_wavevectors": 24, "frequency_cm-1": 56, "speed_km_per_s": 5.0, "lifetime_ps": 67, "percent_of_heat": 3.6}, {"branch": 1, "at": "q = (1/17, 1/17, 1/17)", "equivalent_wavevectors": 8, "frequency_cm-1": 15, "speed_km_per_s": 2.5, "lifetime_ps": 480, "percent_of_heat": 3.2}, {"branch": 2, "at": "q = (1/17, 1/17, 1/17)", "equivalent_wavevectors": 8, "frequency_cm-1": 15, "speed_km_per_s": 2.5, "lifetime_ps": 480, "percent_of_heat": 3.2}, {"branch": 3, "at": "q = (1/17, 1/17, 1/17)", "equivalent_wavevectors": 8, "frequency_cm-1": 31, "speed_km_per_s": 5.4, "lifetime_ps": 110, "percent_of_heat": 3.1}, {"branch": 3, "at": "q = (2/17, 2/17, 0)", "equivalent_wavevectors": 12, "frequency_cm-1": 49, "speed_km_per_s": 5.1, "lifetime_ps": 86, "percent_of_heat": 2.6}, {"branch": 1, "at": "q = (5/17, 3/17, 1/17)", "equivalent_wavevectors": 48, "frequency_cm-1": 47, "speed_km_per_s": 2.6, "lifetime_ps": 85, "percent_of_heat": 2.2}, {"branch": 3, "at": "q = (2/17, 0, 0)", "equivalent_wavevectors": 6, "frequency_cm-1": 33, "speed_km_per_s": 4.8, "lifetime_ps": 94, "percent_of_heat": 1.6}, {"branch": 3, "at": "q = (5/17, 3/17, 1/17)", "equivalent_wavevectors": 48, "frequency_cm-1": 97, "speed_km_per_s": 4.2, "lifetime_ps": 21, "percent_of_heat": 1.4}], "heat_capacity_weighted_anharmonic_linewidth_percent_of_frequency": 0.62, "cubic_forces_at_classical_thermal_displacements_percent_of_harmonic": 15, "four_phonon_percent_of_heat_carrying_phonons_scattering": 6, "tunnelling_percent_of_conductivity": 1}, "ground_state": {"method": "r²SCAN", "program": "dft", "energy_above_hull_meV_per_atom": 45, "magnetic_order": "none"}, "notes_on_the_results": {"notes": ["The conductivity would be 8% higher without four-phonon scattering, and 2% lower in the relaxation-time approximation.", "Our own correction for the longest sound waves, which phono3py's mesh samples poorly, gives 6% of the conductivity.", "By the fitted force constants, the lowest optical mode at Γ is 201 cm⁻¹, with 54% of its kinetic energy on Ta and 44% on Ir; and the lowest mode of the waves that double the cell, at L, is 95 cm⁻¹, moving the atoms mostly across the wavevector, with 56% of its kinetic energy on Ir and 42% on Ta. A mode can be low because its atoms are heavy, so these shares needn't show which atom is held most loosely.", "A separate calculation of its harmonic spectrum, by frozen waves, found no imaginary mode at its own wavevectors.", "The remaining notes are on the crystal's structure and ground state.", "The crystal lies 45 meV per atom above another structure of this formula, a measured one (COD 7222613) in space group Pnma."]}, "run_times": {"this_property": ["Drawing of randomly displaced supercells: 1 s on 4 vCPUs (Intel Xeon).", "r²SCAN single point, 78 runs: from 18 s (18 atoms, 24 k-points) to 67 s (30 atoms, 18 k-points) on 4 vCPUs (Intel Xeon), summing to 45 min.", "r²SCAN single point, 4 runs (30 atoms): from 22 s (36 k-points) to 37 s (48 k-points) on 16 vCPUs (Intel Xeon), summing to 2.0 min.", "r²SCAN DFPT permittivity and Born charges with their ground state (3 atoms, 7×7×7 k-mesh, further k-points of its own for the field's response): 19 s on 4 vCPUs (Intel Xeon).", "phono3py and FourPhonon, phonon Boltzmann transport with three-phonon scattering and randomly sampled four-phonon processes, after a fit of force constants to given forces (3 atoms, 4,913 three-phonon q-points): 70 s on 16 vCPUs (AMD EPYC).", "Together these used 3.9 vCPU-hours."]}}